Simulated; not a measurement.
{"formula": "C7H5ClN2O", "space_group": "P2_1/c", "property": "refractive index and optical absorption", "method": {"name": "r²SCAN+rVV10 by independent particles, moved to HSE06's gap, without excitons, local fields, phonons or spin–orbit coupling", "program": "dft", "known_error": "In our tests on three crystals of molecules or rare-gas atoms the refractive index was 6 to 9% too high, partly because their relaxed cells are denser than the measured ones."}, "notes": ["Local fields, which are strong in a molecule or a molecular ion, would lower the index most along its bonds, and can halve the birefringence, though they hardly changed a carbonate's.", "The onsets rest on HSE06's gap, which is too narrow in such crystals, and leave out excitons, which lower a real edge and so take back much of that error, or reverse it. In our two tests, that gap lay 0.3 and 0.4 eV above the measured edge of absorption.", "The remaining notes are on the crystal's structure and ground state.", "In a crystal of molecules, the gap in r²SCAN+rVV10 was typically 35 to 45% narrower than by G₀W₀ in our tests."], "structure": {"cell": {"a": 9.281, "b": 3.67, "c": 19.954, "beta": 105.68}, "sites": [["C", "4e", 0.061, 0.182, 0.1186], ["C", "4e", 0.1005, 0.4351, 0.6877], ["C", "4e", 0.1675, 0.14, 0.0831], ["C", "4e", 0.2414, 0.5849, 0.7167], ["C", "4e", 0.294, 0.1301, 0.0065], ["C", "4e", 0.3083, 0.5145, 0.6115], ["C", "4e", 0.3484, 0.6317, 0.6803], ["H", "4e", 0.0474, 0.7001, 0.9055], ["H", "4e", 0.0219, 0.0918, 0.2187], ["H", "4e", 0.2419, 0.172, 0.4083], ["H", "4e", 0.4219, 0.1381, 0.9382], ["H", "4e", 0.4562, 0.7543, 0.7039], ["O", "4e", 0.1589, 0.2352, 0.0152], ["N", "4e", 0.3157, 0.1795, 0.9441], ["N", "4e", 0.3862, 0.5195, 0.5613], ["Cl", "4e", 0.2861, 0.7261, 0.8035]], "relaxed_in": "r²SCAN+rVV10", "starting_structure": "a measured one from the Crystallography Open Database"}, "values": {"refractive_index_at_long_wavelengths": 1.85, "electronic_permittivity": 3.42, "refractive_index_at_589_nm": 1.91, "refractive_index_at_589_nm_by_polarisation": {"along b": 1.63, "nearly perpendicular to the bc plane": 1.86, "at 10° from c": 2.19}, "birefringence_at_long_wavelengths": 0.495, "birefringence_at_589_nm": 0.567, "abbe_number": 20, "onset_of_direct_absorption_at_1_per_μm_eV": 4.48, "onset_above_band_gap_eV": 0.31, "onset_of_direct_absorption_at_10_per_μm_eV": 4.51, "direct_absorption_at_589_nm_per_μm": 0, "efficiency_of_an_ideal_solar_cell_0.5_μm_thick_by_direct_absorption_percent": 0.0}, "ground_state": {"method": "r²SCAN+rVV10", "program": "dft", "energy_above_hull_meV_per_atom": 281, "magnetic_order": "none"}, "notes_on_the_results": {"notes": ["Every transition is moved up by 0.76 eV, which makes the least direct gap 4.48 eV, as in HSE06. The band gap in HSE06 is 4.17 eV, and without phonons nothing is absorbed between the two.", "The transition across r²SCAN+rVV10's least direct gap, at Γ, is allowed: its Kane energy 2|p|²/m is 1.27 eV, as a mean over polarisations. That is summed over the 2 transitions within about 0.03 eV of the lowest. Another strong transition lies only 0.11 eV higher, and isn't counted.", "Some polarisation reaches 1 per μm at 4.48 eV, and at 4.61 eV all of them do, a spread of 0.13 eV. The first polarisation lies at 3° from c and the last nearly perpendicular to the bc plane, 87° apart.", "Up to 11 eV, the mean ε₂, smoothed by 0.1 eV, has 6 peaks, of which the lowest in energy and the most prominent are 6.9 at 4.9 eV, 4.1 at 5.6 eV, 6.8 at 6.1 eV and 2.3 at 10.6 eV."]}, "run_times": {"this_property": ["HSE06 single point with band energies (64 atoms, 10 k-points, bands at 8 k-points): 34 s on 32 vCPUs (Intel Xeon).", "r²SCAN+rVV10 single point with independent-particle optics (64 atoms, 24 k-points, 12-point k-mesh for the optics, 269 bands, k·p interpolation between the k-points): 48 s on 16 vCPUs (Intel Xeon).", "r²SCAN+rVV10 single point with independent-particle optics (64 atoms, 24 k-points, 1 k-point for the optics, 98 empty bands): 20 s on 16 vCPUs (AMD EPYC).", "Together these used 36 vCPU-minutes."]}}